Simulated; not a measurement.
{"formula": "Ni3Ir2Cu", "space_group": "Fddd", "property": "magnetic ground state among collinear orders", "method": {"name": "r²SCAN", "program": "dft", "known_error": "On metals of V to Ni other than oxides and halides in our tests, it told rightly whether a magnet has a net moment or is an antiferromagnet in 82 of 96, made strong magnets' net moments 14% too large on average, and gave moments to 13 of 22 that have no magnetic order. Its competing phases and elements may have used any of our builds. Put on one zero, their energies agreed within 0.13 meV per atom in nine of ten, but about one magnetic run in fifty ended in another state."}, "notes": ["The moments are spins alone, and a site's is that within a sphere whose radius is about 0.4 of its atom's shortest bond.", "A label such as Ni1 counts that element's sites, in the structure's order.", "The values with spin–orbit coupling rest on a further run, with no atom moved and the spins started along c. All the others leave it out.", "Moments that are too large can reverse the polarisation's sign, as they do in iron.", "In our tests r²SCAN made most magnetic metals' net moments too large, a few by over half. A weak moment can be several times too large, and even a large one may not be real."], "caution": "Some of these results are doubtful; see the notes after them.", "values": {"magnetic_order": "ferromagnetic", "kind_of_order_is_decided_in_this_method": true, "net_moment_μB_per_formula_unit": 2.64, "magnetisation_T": 0.42, "site_moments_μB": {"Ni1": 0.35, "Ni2": 0.75, "Ir": 0.4, "Cu": 0.1}, "spin_polarisation_at_fermi_level_percent": -24, "with_spin_orbit": {"sizes_of_spin_moments_μB": {"Ni": {"from": 0.31, "to": 0.69}, "Ir": 0.35}, "net_spin_moment_μB_per_formula_unit": 2.38}, "without_it_on_the_same_k_points": {"sizes_of_spin_moments_μB": {"Ni": {"from": 0.34, "to": 0.74}, "Ir": 0.4}, "net_spin_moment_μB_per_formula_unit": 2.6}, "list_of_orders": [{"order": "parallel spins", "energy_meV_per_magnetic_atom": 0}, {"order": "spins opposed in all of the Ir–Ir pairs at 2.55 Å, all of the Ni2–Ni2 pairs at 2.60 Å and all at 3.60 Å (0.4 μB on only 2/3 of the Ni and 0.2 μB on Ir)", "energy_meV_per_magnetic_atom": 22}, {"order": "spins opposed in half of the Ni2–Ni2 pairs at 2.60 Å and none at 3.60 Å (0.3 μB on only 2/3 of the Ni and 0.1 μB on Ir)", "energy_meV_per_magnetic_atom": 24}]}, "structure": {"origin_choice": 2, "cell": {"a": 5.138, "b": 7.356, "c": 15.329}, "sites": [["Ni", "8a", 0.125, 0.125, 0.125], ["Ni", "16g", 0.125, 0.125, 0.4573], ["Ir", "16g", 0.125, 0.125, 0.2898], ["Cu", "8b", 0.125, 0.125, 0.625]], "relaxed_in": "r²SCAN", "starting_structure": "a calculated one from the Alexandria database"}, "ground_state": {"method": "r²SCAN", "program": "dft", "energy_above_hull_meV_per_atom": 56}, "notes_on_the_results": {"notes": ["By their coarse meshes of k-points, the list's energies can be several meV off.", "The polarisation is averaged over about 0.1 eV, and is negative since it favours the minority spin.", "This is the lowest state found from 18 collinear starts. The list's distances and energies, per magnetic atom, are from rougher runs with fewer k-points, on the structure relaxed from parallel spins. With the two compared states relaxed and with the full k-points, the best other state lies 21 meV per magnetic atom higher. The list leaves out further states, from +25 up. The atoms that count as magnetic here are 2/3 of the Ni and all of the Ir."]}}